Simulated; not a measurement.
{"fragment": "CH2OH", "formula": "CH3O", "covered_by": "F*, 12 in the cell, or 11.8 a nm²", "face": "Ru(0001)", "about": "Part of a network of reactions for the thermal atomic layer deposition of Ru on itself. The slab was cut from the crystal at rev-vdW-DF2's lattice (a = 2.711, c = 4.276 Å), and is 6.4 Å thick, with its lowest 50% of atoms held. In rev-vdW-DF2's tests of this slab with Cl, CO and an adatom, a finer k-mesh than the energies' moved an energy of adsorption by up to 0.01 eV (0.5%), a wider cell (where the site was the same) by 0.01 eV (0.6%), and more held layers by 0.07 eV (3.3%), where the percentages are of those energies' mean size.", "method": "Plane-wave PAW DFT in our DFT code. rev-vdW-DF2 made the structures and vibrations, from starts that learned potentials proposed, and r²SCAN+rVV10, optB88-vdW and RPBE are single points on those structures. optB88-vdW is close kin to rev-vdW-DF2, so their agreement shows little. RPBE has no dispersion, so it binds large fragments too weakly, to the slab and to each other. A star marks what is adsorbed. Energies are electronic, with no zero-point energy unless they say so. PET-MAD ran with D3 dispersion. The slab is Ru64, with its lowest 32 atoms held, in a cell of 1.02 nm² by 22.5 Å, with a dipole correction. Its k-mesh is 2×2 shifted for structures and 3×3 shifted for energies, which are extrapolated from a Gaussian smearing of 0.2 eV. Each energy had a search for lower electronic states. rev-vdW-DF2's also tested for a magnet, and the other methods have spin only where it found one. In a bond or a structure the slab's atoms are marked (s) and the layer's (l), and z is from the slab's highest atom under the layer alone. Atoms count as bonded within 1.22 times the sum of their covalent radii plus 0.1 Å, and hollows of different stacking aren't told apart. Wavenumbers are with the slab held still, so by the reduced mass the stretch of a bond to one of its atoms is too low, by up to about half where that atom is much the lighter. The layer is held still too, so the stretch of a heavy atom's bond to one of its light atoms can be several times too low. The layer's copies are spectators, and whatever the equation names is added to them. Every structure has that same count, which stay whole on the slab but are arranged anew, and its energy is taken against the layer alone, as its own search arranged it, which needn't be the lowest way. What is added can squeeze the spectators into the rest of a small cell, which can cost more than on a wide face at this coverage. Only a metal atom that is added, bare or in a complex, may bond to spectators, and not if one of its ligands is their like. Any other bond to one counts as another species, and so as another step. Whether such a layer would form, or last at a process's temperature, isn't tested here.", "the_layer_alone_in_rev-vdW-DF2": {"copies_by_their_bonds": {"F to 3 Ru": 8, "F to 1 Ru": 4}}, "known_errors": ["Against 9 binding energies of H, O and small molecules on Ru, Rh and Ir, derived from measurements, the mean absolute error was 0.33 eV (29% of the mean size) in rev-vdW-DF2, 0.49 (43%) in r²SCAN+rVV10, 0.33 (29%) in optB88-vdW and 0.29 (25%) in RPBE. In rev-vdW-DF2, all of them were too strong. RPBE's error is mostly that of NH₃ and two alkanes, which it binds too weakly or not at all. In rev-vdW-DF2, 7 differences between them of over 0.2 eV (0.61 on average) were 25% off, and 100% had the right sign. So rev-vdW-DF2 missed our pass mark (0.2 eV and 25%, with differences under 50% off and 85% right in sign). Trends between faces are barely tested. No measured case had a halogen, a precursor or a large ligand, or was on Mo or a compound.", "That check is of clean faces. Among spectators only two values were checked, water's binding among O on Ru and CO's barrier to burning among O on Rh (with 0.44 of a layer, against the measured 0.5), and the mean absolute error was 0.18 eV (20% of the mean size) in rev-vdW-DF2, 0.33 (37%) in r²SCAN+rVV10, 0.18 (21%) in optB88-vdW and 0.27 (30%) in RPBE. These are too few for a pass.", "A lower arrangement may exist. A fragment that is no step's reactant has seldom had such a start.", "Of 161 random states and tops on covered faces, a search twice as long from another seed found one lower by over 0.1 eV for 29 (18%), by 1.12 eV at most, and only a higher one for 25. It found one for 1 of the 2 that had none.", "In 14 random cases with no spin in the narrower cells, VASP's r²SCAN+rVV10 gave the saddles' heights over their two ends within 0.008 eV of this program's on average (1.0% of their mean size), and 0.04 eV at worst."], "search": "The learned potential PET-MAD relaxed 72 starts, and then 32 changes to the lowest. Some were set aside, as it bonded to a spectator (20 starts); a spectator rose out of contact with the slab (1 start). Another learned potential relaxed the lowest again. DFT relaxed 6 of the proposed structures.", "reaction": "CH4(g) + H2O(g) → CH2OH* + 1.5 H2(g)", "its_energy_eV": {"covered": {"rev-vdW-DF2": 1.1, "r²SCAN+rVV10": 1.21, "optB88-vdW": 1.11, "RPBE": 2.29, "range": "1.19 eV, 83% of their mean size (0.11 eV without RPBE)", "signs": "agree"}, "clean": {"rev-vdW-DF2": 0.78, "r²SCAN+rVV10": 0.74, "optB88-vdW": 0.83, "RPBE": 1.71}}, "rise_from_the_clean_face_eV": {"rev-vdW-DF2": 0.32, "r²SCAN+rVV10": 0.47, "optB88-vdW": 0.28, "RPBE": 0.58, "range": "0.30 eV, 73% of their mean size (0.19 eV without RPBE)", "signs": "agree"}, "in_rev-vdW-DF2": {"bonded": "C to 1 Ru; O to 1 Ru", "bonded_on_the_clean_face": "C to 2 Ru; H to 1 Ru; O to 1 Ru", "bonds_to_the_slab_Å": {"C1–Ru(s)": [2.14], "O4–Ru(s)": [2.19]}, "own_bonds_Å": {"C1–H2": 1.1, "C1–H3": 1.1, "C1–O4": 1.44, "O4–H5": 1.01}, "bader_charge_e": 0.1, "bader_charges_e": {"C1": 0.24, "H2": 0.11, "H3": 0.14, "O4": -1.01, "H5": 0.63}, "work_function_eV": {"the_layer_alone": 7.5, "with_it": 7.32}, "wavenumbers_cm-1": "174 190 254 331 484 652 879 898 1107 1124 1346 1392 2940 3041 3061", "to_the_nearest_spectators_Å": ["H5–F(l) 1.61", "H3–F(l) 2.22", "H2–F(l) 2.30"], "structure_Å": "C1 0.00 0.00 1.99; H2 -0.96 -0.34 2.38; H3 0.37 0.91 2.49; O4 0.95 -1.08 2.05; H5 1.83 -0.65 2.28; Ru(s) -0.09 0.59 -0.06; Ru(s) 1.26 -1.64 -0.05; F(l) 2.88 0.52 1.90; F(l) 1.25 2.84 1.86; F(l) -2.98 0.62 1.86"}, "run_times": ["a search for a fragment's layers with the learned potential PET-MAD (88 atoms): 1,569 s on 16 vCPUs (AMD EPYC).", "anneals by molecular dynamics, and relaxations with a learned potential, and not DFT (76 atoms): 120 s on one shared H100.", "relaxations with a learned potential, and not DFT, 2 runs (76 to 81 atoms): 2 s each on one shared H100.", "rev-vdW-DF2 relaxation of a slab in our DFT code, 11 runs (76 to 81 atoms): 44 to 137 s each on 16 vCPUs (AMD EPYC, Intel Xeon).", "rev-vdW-DF2 single point on a slab in our DFT code, with a search for lower electronic states, 3 runs (76 to 81 atoms): 32 to 425 s each on 16 vCPUs (AMD EPYC, Intel Xeon).", "a search for a fragment's poses with the learned potential PET-MAD (69 atoms): 109 s on 16 vCPUs (AMD EPYC).", "a search for a fragment's poses among spectators with the learned potential PET-MAD (81 atoms): 434 s on 16 vCPUs (Intel Xeon).", "r²SCAN+rVV10 single point on a slab in our DFT code, with a search for lower electronic states, 2 runs (76 to 81 atoms): 122 to 252 s each on 16 vCPUs (AMD EPYC).", "optB88-vdW single point on a slab in our DFT code, with a search for lower electronic states, 2 runs (76 to 81 atoms): 39 to 86 s each on 16 vCPUs (AMD EPYC, Intel Xeon).", "RPBE single point on a slab in our DFT code, with a search for lower electronic states, 2 runs (76 to 81 atoms): 35 to 48 s each on 16 vCPUs (AMD EPYC, Intel Xeon).", "rev-vdW-DF2 force constants of an adsorbate by finite differences in our DFT code (81 atoms): 407 s on 16 vCPUs (AMD EPYC)."]}